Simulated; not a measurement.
{"formula": "LaRu3Si2", "space_group": "P6/mmm", "property": "surface energy and work function", "of": {"face": "(0 0 0 1)", "terminations": ["3 Ru, with LaSi2 at 1.64 Å beneath it as cut", "LaSi2, with 3 Ru at 1.64 Å beneath it as cut"]}, "method": {"name": "r²SCAN on a slab", "program": "dft", "known_error": "In our r²SCAN tests, work functions were 0.2 eV too low on average and up to 0.7 (37 faces of 16 crystals), and five elements' mean surface energies within 21% of measurement; compounds' are untested."}, "notes": ["The surface stress is rough: in our test on one face of a metal, it went from 0.8 to 1.9 N/m with the mesh and the thickness.", "The cut breaks 19.7 La–Ru (3.39 Å), 19.7 Ru–Si (2.37 Å) and 3.3 La–La (3.28 Å) bonds per nm², for the two new faces together.", "The slab's two sides differ, so its energy and stress are their means, and any pair of numbers is in the order of the terminations.", "The slab is bare and stoichiometric. A learned potential (PET-OMat) chose its cut and starting positions, from which r²SCAN relaxed it, with its middle held. A reconstruction may have been missed, and no other thickness was tried."], "values": {"mean_surface_energy_J_per_m2": 2.4, "work_function_eV": [4.1, 3.75], "mean_tensile_surface_stress_averaged_over_directions_N_per_m": 2.9, "outer_atoms_move_out_from_slab_middle_A": [{"Ru": -0.21}, {"La": 0.18, "Si": 0.1}]}, "structure": {"cell": {"a": 5.936, "c": 3.277}, "sites": [["La", "1a", 0, 0, 0], ["Ru", "3g", 0.5, 0, 0.5], ["Si", "2c", "1/3", "2/3", 0]], "relaxed_in": "r²SCAN", "starting_structure": "a calculated one from the Materials Project", "slab": {"atoms": 30, "thickness_A": 16.4, "surface_cell": {"a": 5.94, "b": 5.94, "gamma": 120.0}}}, "ground_state": {"method": "r²SCAN", "program": "dft", "energy_above_hull_meV_per_atom": 94, "magnetic_order": "none"}, "notes_on_the_results": {"notes": ["Another cut of this face gives 2.29 J/m².", "Another cut of this face gives 2.24 J/m²."]}, "run_times": {"this_property": ["The learned potential PET-OMat, first guess at the structure, which DFT may not use (6 atoms): 13 s on 4 vCPUs (AMD EPYC).", "The learned potential PET-OMat, screening and relaxations of candidate slabs, 3 runs (at most 112 atoms): from 49 s (1 face) to 4.8 min (11 faces) on 16 vCPUs (AMD EPYC), summing to 6.7 min.", "r²SCAN relaxation in a fixed cell, 7 runs (cell with vacuum): from 26 s (30 atoms, 49 k-points, 5 steps) to 2.9 min (60 atoms, 18 k-points, 11 steps) on 16 vCPUs (AMD EPYC), summing to 10 min.", "r²SCAN single point, 10 runs: from 20 s (12 atoms, 1,200 k-points) to 2.1 min (60 atoms, 60 k-points, cell with vacuum) on 16 vCPUs (AMD EPYC), summing to 9.4 min.", "r²SCAN single point, 3 runs (6 atoms): from 16 s (2,000 k-points) to 46 s (1,920 k-points) on 4 vCPUs (AMD EPYC), summing to 1.8 min.", "Together these used 7.1 vCPU-hours.", "These runs were for 7 cuts of its faces together."]}}